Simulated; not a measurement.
{"formula": "Sr5Nb4O15", "space_group": "P-3c1", "property": "the electronic and static permittivities, Born charges and optical vibrations at Γ", "method": {"name": "the dielectric response, starting from the crystal as relaxed in revPBE+D3", "program": "our DFT code", "run_in": "revPBE+D3", "as_run": ["Our DFT code calculated the response to a field and the vibrations at Γ by perturbation theory in revPBE+D3, for the relaxed crystal."], "by_quantity": ["birefringence: revPBE+D3, of the electrons alone, at long wavelengths; in size", "refractive index: revPBE+D3, of the electrons alone, at long wavelengths"], "in_general": "Perturbation theory gives the electronic permittivity and, except in most magnets, the Born charges. Where it can't take the ground state's functional, another stands in. Harmonic vibrations give the ions' part. Against measurements, r²SCAN's electronic permittivity was typically 5% off (HSE06's 2%), at worst 31% high or 66% low, and the top frequency 3%. Across 120 crystals, r²SCAN's static permittivity was typically 4% off below 20, and 21% above. Our DFT code gives the electrons' response and force constants. A repeat uses VASP. Our own scripts take slopes where runs give only forces or Berry phases, impose symmetry and sum rules, find the modes, and apply Gonze and Lee's formulas."}, "notes": ["Our DFT code calculated the response to a field and the vibrations at Γ by perturbation theory in revPBE+D3, for the relaxed crystal."], "structure": {"cell": {"a": 5.678, "c": 22.944}, "sites": [["Sr", "2a", 0, 0, 0.25], ["Sr", "4d", "1/3", "2/3", 0.0304], ["Sr", "4d", "1/3", "2/3", 0.3582], ["Nb", "4c", 0, 0, 0.0902], ["Nb", "4d", "1/3", "2/3", 0.1971], ["O", "6f", 0.4541, 0, 0.25], ["O", "12g", 0.1006, 0.3329, 0.4448], ["O", "12g", 0.1171, 0.332, 0.6537]], "relaxed_in": "revPBE+D3", "starting_structure": "a measured one from the Crystallography Open Database"}, "values": {"electronic_permittivity": 4.83, "static_permittivity": 72.4, "refractive_index": 2.198, "birefringence": 0.152, "lowest_optical_vibration_at_Γ_in_cm⁻¹": 39, "highest_vibration_at_Γ_without_the_longitudinal_shift_in_cm⁻¹": 829, "highest_vibration_at_Γ_with_the_longitudinal_shift_in_cm⁻¹": 830}, "notes_on_the_results": {"notes": ["Electronic permittivity ε∞, with the ions held: 5.05 in the plane of a and b and 4.39 along c, with a mean of 4.83. Well below the gap and above the vibrations, the mean gives a refractive index of 2.198, and the birefringence is 0.152, with the lower index for a field along c.", "Born charges in e, as means over directions, with their range over an element's sites: Sr +2.40 to +3.00, Nb +5.89 to +7.30, O −2.97 to −2.38.", "Static permittivity, with the ions free and the cell held: 96.8 in the plane of a and b and 23.7 along c, with a mean of 72.4. Of the 67.6 that the ions add to the mean, 24.3 comes from the vibration at 64 cm⁻¹ (kinetic energy 55% O, 32% Sr and 13% Nb), 10.0 from that at 48 cm⁻¹ (40% O, 38% Sr and 22% Nb) and 9.55 from that at 131 cm⁻¹ (60% Sr and 38% O). The polar vibrations' mean frequency, weighted by what each adds and taken over inverse squares, is 74 cm⁻¹.", "Optical vibrations at Γ, without the longitudinal shift, run from 39 to 829 cm⁻¹, and number 141. The lowest one's kinetic energy is 34% O, 33% Nb and 33% Sr, and the highest one's 99% O. With the field that a long polar wave brings, the highest frequency in any direction is 830 cm⁻¹."]}, "run_times": {"this_calculation": ["Our DFT code, revPBE+D3 DFPT Γ-point phonons, permittivity and Born charges with their ground state (48 atoms, 16 k-points, further k-points of its own for the field's response): 2.8 min on 16 vCPUs (AMD EPYC).", "Our DFT code, revPBE+D3 DFPT Γ-point phonons with their ground state (48 atoms, 98 k-points): 4.4 min on 16 vCPUs (AMD EPYC).", "Together these used 1.9 vCPU-hours."]}}